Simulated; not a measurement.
{"formula": "Ba3Sb2O6", "space_group": "C2/m", "property": "refractive index and optical absorption", "method": {"name": "r²SCAN by independent particles, moved to HSE06's gap, without excitons, local fields, phonons or spin–orbit coupling", "program": "dft", "known_error": "In our tests on 54 crystals with direct gaps over 1.2 eV, it missed the refractive index measured below the gap by 3% on average, while Abbe numbers were about a quarter too high, and absorption near the edge was often only half the measured."}, "notes": ["Local fields, which are strong in a molecule or a molecular ion, would lower the index most along its bonds, and can halve the birefringence. If p, d or f levels of Sb form a band edge, spin–orbit coupling mixes them, which can shrink the spread between polarisations.", "The onsets share the error of HSE06's gap. In our tests on 31 oxides and halides of Zn, Cd, Ga, In, Ge, Sn or Sb, HSE06's gap was nearly always narrower than the measured one, by 0.55 eV on average.", "Coordinates of k are in the reciprocal axes of the conventional cell.", "The remaining notes are on the crystal's structure and ground state.", "The gap in r²SCAN is typically 20 to 30% too narrow, by our tests."], "caution": "Some of these results are doubtful; see the notes after them.", "structure": {"cell": {"a": 6.326, "b": 6.496, "c": 10.371, "beta": 104.54}, "sites": [["Ba", "2a", 0, 0, 0], ["Ba", "4i", 0.1782, 0, 0.3623], ["Sb", "4i", 0.3971, 0, 0.8126], ["O", "4i", 0.2745, 0, 0.6165], ["O", "8j", 0.1127, 0.2784, 0.8079]], "relaxed_in": "r²SCAN", "starting_structure": "a calculated one from the Alexandria database"}, "values": {"refractive_index_at_long_wavelengths": 2.17, "electronic_permittivity": 4.69, "refractive_index_at_589_nm": 2.35, "refractive_index_at_589_nm_by_polarisation": {"at 23° from c": 2.22, "along b": 2.31, "at 38° from a": 2.51}, "birefringence_at_long_wavelengths": 0.096, "birefringence_at_589_nm": 0.296, "abbe_number": null, "onset_of_direct_absorption_at_1_per_μm_eV": 2.1, "onset_above_band_gap_eV": 0.06, "onset_of_direct_absorption_at_10_per_μm_eV": 3.69, "direct_absorption_at_589_nm_per_μm": 1.0, "efficiency_of_an_ideal_solar_cell_0.5_μm_thick_by_direct_absorption_percent": 18.7}, "ground_state": {"method": "r²SCAN", "program": "dft", "energy_above_hull_meV_per_atom": 94, "magnetic_order": "none"}, "notes_on_the_results": {"notes": ["Every transition is moved up by 0.47 eV, which makes the least direct gap 2.04 eV, as in HSE06. That is also its band gap.", "The transition across r²SCAN's least direct gap, at the zone-boundary point k = (0, 1, 0), is allowed: its Kane energy 2|p|²/m is 1.44 eV, as a mean over polarisations.", "Some polarisation reaches 1 per μm at 2.05 eV, and at 2.69 eV all of them do, a spread of 0.65 eV. The first polarisation lies at 30° from a and the last at 31° from c, 75° apart.", "Up to 9 eV, the mean ε₂, smoothed by 0.1 eV, has peaks of 4.1 at 4.4 eV, 4.1 at 6.3 eV and 4.6 at 7.1 eV.", "Light of 589 nm lies above the direct gap, so the index there is the real part of a complex one, which we haven't tested and which can change fast with the wavelength. The mean index rises by 0.1087 from 656 to 486 nm, for an Abbe number of 12.4, which doesn't count, since the crystal absorbs at or near those wavelengths.", "Sunlight (AM1.5G) offers 13.7 mA/cm² above the band gap of 2.04 eV, of which a film 500 nm thick on a mirror, with no reflection at its front, absorbs 11.7. With only the radiative loss of a perfect absorber with that gap, a film's efficiency would be 18.7%.", "The remaining notes are on the crystal's structure and ground state.", "The crystal lies 94 meV per atom above another structure of this formula, a measured one (COD 7222747) in space group P-1."]}, "run_times": {"this_property": ["HSE06 single point with band energies (11 atoms, 48 k-points, bands at 1 k-point): 18 s on 16 vCPUs (Intel Xeon).", "r²SCAN single point with independent-particle optics (11 atoms, 96 k-points, 48-point k-mesh for the optics, 104 bands, k·p interpolation between the k-points): 45 s on 4 vCPUs (Intel Xeon).", "r²SCAN single point with independent-particle optics (11 atoms, 96 k-points, 1 k-point for the optics, 33 empty bands): 21 s on 4 vCPUs (Intel Xeon).", "Together these used 9.2 vCPU-minutes."]}}